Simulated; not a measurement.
{"formula": "Ra2B5O9I", "space_group": "Pnn2", "property": "point defect", "of": {"defect": "N on O's site", "site_is_one_of": [["O", "4c", 0.062, 0.2763, 0.418], ["O", "4c", 0.0923, 0.7193, 0.654], ["O", "4c", 0.1212, 0.7542, 0.3134], ["O", "4c", 0.1851, 0.2625, 0.7092], ["O", "4c", 0.1997, 0.4193, 0.4837], ["O", "4c", 0.2168, 0.9342, 0.3009], ["O", "4c", 0.2417, 0.7301, 0.8853], ["O", "4c", 0.2432, 0.0989, 0.0977], ["O", "4c", 0.2326, 0.3, 0.0496]]}, "method": {"name": "r²SCAN supercell at one k-point, searched from several starting structures in PBEsol, corrected for its size, and set against HSE06's band edges", "program": "VASP 6.6.1, with our DFT code for the band edges and the permittivity, and pydefect 0.10.1 for the correction", "known_error": "Twenty-four acceptors' levels were 0.26 eV from measured ones on average, and mostly too deep; formation energies were 0.5 eV off for Schottky and Frenkel pairs, nearly all in halides, and a like calculation of neutral oxygen vacancies was 0.8 eV off."}, "notes": ["The band edges are HSE06's, by our DFT code, 5.3 eV apart. Aligned by the mean electrostatic potential, HSE06's valence-band top lies 0.50 eV below r²SCAN's, and its conduction-band bottom 0.17 eV above r²SCAN's, whose gap is 4.68 eV with the supercell's settings. These values leave out spin–orbit coupling, which narrows the ground state's gap by 0.15 eV. Unless it is said below, a deep level stays put while those edges move, so its depth changes by that edge's shift.", "Only the nearest neighbours are listed, so longer bonds may be left out.", "The remaining notes are on the crystal's structure and ground state.", "Nearly all the compounds of Ra from which the hull is built are copies of like elements' compounds, so a missing competing phase is likelier than usual.", "The gap in r²SCAN is typically 20 to 30% too narrow, by our tests.", "With spin–orbit coupling a gap in r²SCAN is usually too narrow, so it needn't be nearer the real one than the gap without."], "caution": "Some of these results are doubtful; see the notes after them.", "structure": {"cell": {"a": 12.027, "b": 11.881, "c": 6.745}, "sites": [["Ra", "4c", 0.0218, 0.2125, 0], ["Ra", "4c", 0.2235, 0.5451, 0.1549], ["B", "4c", 0.0477, 0.7324, 0.4697], ["B", "4c", 0.1763, 0.2963, 0.5], ["B", "4c", 0.216, 0.7156, 0.6782], ["B", "4c", 0.232, 0.8121, 0.3431], ["B", "4c", 0.2571, 0.9851, 0.1334], ["O", "4c", 0.062, 0.2763, 0.418], ["O", "4c", 0.0923, 0.7193, 0.654], ["O", "4c", 0.1212, 0.7542, 0.3134], ["O", "4c", 0.1851, 0.2625, 0.7092], ["O", "4c", 0.1997, 0.4193, 0.4837], ["O", "4c", 0.2168, 0.9342, 0.3009], ["O", "4c", 0.2417, 0.7301, 0.8853], ["O", "4c", 0.2432, 0.0989, 0.0977], ["O", "4c", 0.2326, 0.3, 0.0496], ["I", "2a", 0, 0, 0.6393], ["I", "2b", 0, 0.5, -0.1325]], "relaxed_in": "r²SCAN", "starting_structure": "a guess, made by putting other elements into a known structure and scaling its cell"}, "values": {"stable_charges": null, "transition_levels": null, "formation_energy_with_fermi_level_at_valence_band_top_eV": null, "formation_energy_with_fermi_level_in_mid_gap_eV": null}, "ground_state": {"method": "r²SCAN", "program": "our DFT code", "energy_above_hull_meV_per_atom": 8, "magnetic_order": "none"}, "notes_on_the_results": {"notes": ["Charges from +1 to −1 were calculated, in a supercell of 136 atoms whose images lie 13.5 Å apart. There, at one mean-value k-point, away from Γ, VASP relaxed twelve defect structures with PBEsol, and then, with r²SCAN, the best at each charge that the defect held. A relaxation stops, often at its first step in the second functional, once it is predicted to gain under 4 meV more in the first or 8 meV in the second, and that gain is counted. One that runs out of steps may have up to 50 meV left. The size correction (after Kumagai and Oba) uses a static permittivity of 6.8 to 7.4 by axis. Of the nine sites that O has, only three were calculated.", "The defect's levels aren't settled, since at a charge of 0 a run didn't finish or didn't settle.", "The study goes on without counting those runs of the defect, so none of the numbers below is settled. As the Fermi level rises through the gap, the defect's charge goes from +1 to 0, then −1. (+1/0) lies 0.21 eV above the valence-band top and 5.13 eV below the conduction-band bottom. (0/−1) lies 2.35 eV above the valence-band top and 2.99 eV below the conduction-band bottom. A missing state could only deepen the acceptor level.", "At a charge of −1, it has 2 B at 1.38 to 1.47 Å, where O had 2 B at 1.37 to 1.50 Å. At a charge of 0, with one unpaired electron and 75% of the atoms' spin on one N, it has 2 B at 1.44 to 1.54 Å, where O had 2 B at 1.37 to 1.50 Å, and lies 0.3 Å off the site. At a charge of +1, it has 2 B at 1.41 to 1.60 Å and 1 O at 1.69 Å, where O had 2 B at 1.37 to 1.50 Å, and one O atom has moved 2.0 Å off its site.", "Formation energy, not settled: 2.19 eV with the Fermi level in mid-gap (2.30 eV at the valence-band top and −0.49 eV at the conduction-band bottom), under the conditions of growth that favour the defect most, with chemical potentials, counted from the elements at 0 K, of −1.03 eV for N and −3.27 eV for O, in equilibrium with N₂ gas at 1000 K and 1 bar, solid Ra₂B₁₀O₁₇ (structure by analogy), solid RaB₂O₄ (structure by analogy) and solid BN from the Materials Project. Where the energy is below zero, the defect would form until it had moved the Fermi level. These energies put the crystal 8 meV per atom above its competing phases of other formulas, which is within the functional's error, so it is taken as level with them, which narrows the chemical potentials' range or fixes them.", "At a charge of 0 the defect can capture an electron from the conduction-band bottom, which frees 2.99 eV. Its luminescence isn't settled, since its levels aren't, so these numbers are only for information. The atoms then move, by 4.5 amu^½ Å in mass-weighted distance, and give 1.27 eV to phonons, so the emission peaks at 1.73 eV. Of that relaxation, 0.31 eV is the correction for the cell's size, mostly for the ions' polarisation beyond it. The motion and its forces are only those within the cell. By the forces that set off that motion, the phonons' mean energy is 106 meV, and so the Huang–Rhys factor is 12. That makes the band 0.86 eV wide at half its height in the cold, and 0.88 eV at 300 K. The two states' parabolas cross 0.59 eV up, which is the classical barrier to capture without light. Any error in HSE06's gap passes into these energies.", "At a charge of 0 at least one starting structure didn't settle, or rearranged the whole cell, and is left out. It didn't settle on every site, so a lower one may have been missed. (+1/0) lies inside r²SCAN's own valence band, and is in the gap only if it really stays put while that edge moves to HSE06's.", "The remaining notes are on the crystal's structure and ground state.", "The crystal's relaxation moved far from the starting structure.", "The ground state's band edges weren't searched for again with spin–orbit coupling, so its gap with that may be too wide."]}, "run_times": {"this_property": ["Our DFT code, r²SCAN single point (68 atoms, 12 k-points): 42 s on 16 vCPUs (Intel Xeon).", "Our DFT code, HSE06 single point with band energies (68 atoms, 4 k-points, bands at 1 k-point): 6.4 min on 32 vCPUs (Intel Xeon).", "Our DFT code, r²SCAN single point with band energies (68 atoms, 45 k-points, bands at 4 k-points): 2.2 min on 16 vCPUs (Intel Xeon).", "Our DFT code, r²SCAN DFPT Γ-point phonons, permittivity and Born charges with their ground state (68 atoms, 12 k-points, 96-point k-mesh for the field's response in a reduced basis): 90 min on 32 vCPUs (Intel Xeon).", "pydefect, finite-size charge corrections, 14 runs: 2 to 4 s each on 4 vCPUs, summing to 34 s.", "Its runs, timed or not, include those on the perfect crystal, and any on an element, but not those behind its hull of competing phases."]}}